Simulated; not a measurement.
{"formula": "YGeS", "space_group": "I4/mmm", "property": "band gap", "method": {"name": "HSE06, without phonons or spin–orbit coupling", "program": "dft", "known_error": "In our tests HSE06 closed several narrow gaps, of up to 0.3 eV, and an optical one of 0.75 eV. A zero can also be false where the real crystal has a lower symmetry."}, "notes": ["The calculation keeps the crystal's symmetry, so it could miss a gap that needs orbitals or charges to order, or atoms to pair."], "structure": {"cell": {"a": 3.768, "c": 17.713}, "sites": [["Y", "4e", 0, 0, 0.1487], ["Ge", "4c", 0, 0.5, 0], ["S", "4e", 0, 0, 0.3112]], "relaxed_in": "r²SCAN", "starting_structure": "a calculated one from the Alexandria database"}, "values": {"band_gap_eV": 0.0}, "ground_state": {"method": "r²SCAN", "program": "dft", "energy_above_hull_meV_per_atom": 74, "band_gap_eV": 0.0, "magnetic_order": "none"}, "run_times": {"this_property": ["HSE06 single point with band energies (6 atoms, 147 k-points, bands at 8 k-points): 15 s on 16 vCPUs (Intel Xeon)."]}}